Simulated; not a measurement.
{"formula": "Hg3CdTe4", "space_group": "P-43m", "property": "quasiparticle band gap", "method": {"name": "G₀W₀ from HSE06, without phonons or spin–orbit coupling", "program": "dft", "known_error": "In our tests on six crystals whose gaps in r²SCAN are too narrow to start from, G₀W₀ from HSE06 without spin–orbit coupling was 0.1 to 0.5 eV wider than the measured gap."}, "notes": ["Spin–orbit coupling on Hg and Te can narrow the gap by tenths of an eV or more where their p or d states form a band edge, above all a degenerate one.", "The DFT code gives the quasiparticle levels, and our own scripts extrapolate them in plane waves and k-points and interpolate them onto a denser mesh of k-points."], "caution": "The crystal's structure or ground state is in some doubt; see the notes after the results.", "structure": {"cell": {"a": 6.525}, "sites": [["Hg", "3c", 0, 0.5, 0.5], ["Cd", "1a", 0, 0, 0], ["Te", "4e", 0.2496, 0.2496, 0.2496]], "relaxed_in": "r²SCAN+rVV10", "starting_structure": "a calculated one from the Materials Project"}, "values": {"band_gap_eV": 0.43, "gap_type": "direct", "valence_top_at": "Γ", "conduction_bottom_at": "Γ", "least_direct_gap_eV": 0.43, "numerical_error_eV": 0.07, "quasiparticle_weight_at_valence_top": 0.74, "quasiparticle_weight_at_conduction_bottom": 0.76, "gap_between_the_same_states_in_HSE06_eV": 0.33, "gap_between_the_same_states_with_bare_exchange_eV": 4.8, "band_gap_with_spin_orbit_eV": null}, "ground_state": {"method": "r²SCAN+rVV10", "program": "dft", "energy_above_hull_meV_per_atom": 4, "band_gap_eV": 0.0, "band_gap_with_spin_orbit_eV": 0.0, "magnetic_order": "none"}, "notes_on_the_results": {"notes": ["On 54 k-points, with the screening and the empty bands cut off at 100 eV, G₀W₀'s gap is an unconverged 0.35 eV. Extrapolating the mesh, from 27 and 54 points, changes that by +0.06 eV. Extrapolating the basis, by runs with harder PAW files and cutoffs of up to 260 eV on a coarser mesh, and by a remainder that is fitted to higher cutoffs in small cells, changes it by +0.02 eV. The numerical error is about ±0.07 eV, mostly from the basis.", "The gap with spin–orbit coupling isn't given. The coupling's effect is taken from r²SCAN's band edges, and without a hybrid the crystal has hardly any gap.", "The remaining notes are on the crystal's structure and ground state.", "The ground state's bands, in r²SCAN+rVV10, touch or overlap only slightly, and that functional can close a real gap."]}, "run_times": {"this_property": ["G₀W₀@HSE06 quasiparticle energies with their ground state, 5 runs (8 atoms): from 18 s (4 k-points, 751 bands, 105 eV screening cutoff) to 79 s (54 k-points, 703 bands, 100 eV screening cutoff) on 16 vCPUs, summing to 3.9 min.", "G₀W₀@HSE06 quasiparticle energies with their ground state (8 atoms, 4 k-points, 703 bands, 100 eV screening cutoff): 21 s on 4 vCPUs (AMD EPYC).", "r²SCAN+rVV10 single point with band energies (8 atoms, 256 k-points, bands at 6 k-points): 3 s on one H100 GPU.", "r²SCAN single point, 2 runs (8 atoms): 7 s (32 k-points) and 11 s (500 k-points) on 4 vCPUs.", "r²SCAN single point with band energies, 3 runs (8 atoms, 256 k-points): from 14 s (bands at 48 k-points) to 83 s (bands at 118 k-points) on 4 vCPUs, summing to 1.9 min.", "Together these used 72 vCPU-minutes and 3 s of an H100."]}}